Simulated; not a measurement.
{"material": "C2/m TiO(201) on P6₃/mmc AuSn(10-10)", "family": "joints between two conductors", "design": {"substrate": "AuSn", "film": "TiO", "fit": 1}, "method": "One abrupt interface between two stoichiometric slabs in vacuum, at 0 K, with the film strained to the substrate. Indices are on the axes of each space group's standard setting. Each crystal was relaxed beforehand in r²SCAN+rVV10 in VASP. The learned potential PET-MAD ranked its faces and endings, and with D3 chose the arrangement, and but for magnetic metals and some other magnets set the film's thinning and inner displacements and each slab's far face, which DFT holds as they are. r²SCAN+rVV10 in our DFT code (PAW, 480 eV, dipole correction) relaxed up to 6 Å on each side of the interface, and the same atoms of each slab alone, for up to three pairs of endings. The values are those of the pair with the highest work of separation less the cost of its two cuts, which is the potential's less what the bare slabs gain in DFT.", "check_against_measurements": {"summary": "The works were compared with published values for 30 pairs. The 6 pairs of solid elements, whose values rest on estimated surface energies, were 0.27 J/m² off (root mean square), but the 24 of a metal on a carbide, nitride or boride, mostly measured as liquid drops and then raised by 28% (the median by which the solid metals' calculated surface energies exceed their liquids' measured surface tensions), were 1.3 J/m² too high on average, and their differences hardly beat predicting none (1.15 against 1.26 J/m²). The work functions of 41 faces, nearly all of elements, were 0.31 eV off, and 0.11 eV too low on average. Works between other compounds, and the distance, are unchecked. About a fifth of the library was added after this comparison: most of its magnets, ordered alloys and semimetals, every crystal of over 24 atoms, and those with Pr, Nd or a noble gas.", "properties": {"work of separation": {"bar": "missed, with an error in a change of 1.18 J/m², against a bar of 0.45 and 1.44 for predicting no change", "least_change_taken_as_resolved": "1.45 J/m²"}, "contact potential": {"bar": "missed, with an error in a change of 0.41 eV, against a bar of 0.30 and 0.82 for predicting no change", "least_change_taken_as_resolved": "0.45 eV"}}}, "warnings": ["Nothing tests how far the two crystals would react in time, or whether this interface could be grown. Other faces, endings or oxygen contents can give very different values."], "caution": "Some of these results are doubtful; see the notes after them.", "substrate": {"formula": "AuSn", "space_group": "P6_3/mmc", "lattice_lengths_A": [4.334, 4.334, 5.586], "face": "(10-10)", "cells_in_the_ending": 1, "outer_planes_before_relaxing": "Sn, Au₂ at 1.3 Å, Sn at 2.5 Å", "on_the_relaxed_bare_face": "each element's outermost atom lies at a depth of 0.0 Å for Sn and 1.2 Å for Au", "bare_work_function_eV": 4.37}, "film": {"formula": "TiO", "space_group": "C2/m", "lattice_lengths_A": [9.291, 4.128, 5.825], "face": "(201)", "cells_in_the_ending": 1, "outer_planes_before_relaxing": "TiO, TiO at 0.6 Å, Ti at 1.1 Å, TiO at 1.6 Å", "on_the_relaxed_bare_face": "each element's outermost atom lies at a depth of 0.0 Å for O and 0.2 Å for Ti", "note": "The lattice lengths are the unstrained crystal's, and the bare levels the strained film's.", "bare_work_function_eV": 3.06}, "fit": "2 cells of TiO(201) on 3 of AuSn(10-10), with [010] along [1-210], in 72.6 Å² and 128 atoms; the film is strained by +5.0% and −1.0% in the plane and −1.0% along its normal", "values": {"work_of_separation_J_per_m2": 1.97, "shortest_distance_across_A": 2.61, "contact_potential_eV": -1.3}, "standard_errors": {}, "definitions": {"work_of_separation_J_per_m2": "The energy to part the interface into two relaxed slabs, with the film still strained.", "shortest_distance_across_A": "The shortest distance between an atom of the substrate and one of the film.", "contact_potential_eV": "The film's work function less the substrate's, on the bare faces that join."}, "search": ["the learned potential PET-MAD, with D3's dispersion, relaxed 30 placings of 3 pairs of endings, and has a work of separation of 2.02 J/m² for this one", "AuSn ends, before relaxing and in one cell of its face, in Sn, Au₂ at 1.3 Å, Sn at 2.5 Å", "TiO ends, before relaxing and in one cell of its face, in TiO, TiO at 0.6 Å, Ti at 1.1 Å, TiO at 1.6 Å"], "other_endings": ["in the same DFT with TiO ending in TiO, Ti at 0.6 Å, TiO at 1.1 Å, TiO at 1.6 Å, which ranks 0.18 J/m² behind: contact potential −1.19 eV and work of separation 1.87 J/m², with a bare work function of 3.18 eV for TiO and O–Sn nearest across (its joined cell's furthest atom, of Au, moved 1.34 Å; less sure, for a rearranged joined cell and a rearranged bare slab)", "in the same DFT with TiO ending in TiO, O at 0.6 Å, TiO at 1.1 Å, TiO at 1.6 Å, which ranks 0.83 J/m² behind: contact potential −1.66 eV and work of separation 1.25 J/m², with a bare work function of 2.71 eV for TiO and O–Sn nearest across (its joined cell's furthest atom, of Au, moved 1.67 Å; less sure, for a rearranged joined cell and a rearranged bare slab)"], "bonding": "shortest distance across 2.61 Å (Ti–Au, the film's atom first); contacts within 1.17 times their covalent radii and 0.7 Å of both atoms' shortest: Ti–Au 8.3 per nm² at 2.61–3.12 Å, Ti–Sn 13.8 per nm² at 2.75–3.42 Å", "structure": {"cell_A": [[4.334, 0.0, 0.0], [0.0, 16.757, 0.0], [0.0, 0.0, 40.32]], "symbols": "Sn Au Au Sn Sn Au Au Sn Sn Au Au Sn Sn Au Au Sn Sn Au Au Sn Sn Au Au Sn Sn Au Au Sn Sn Au Au Sn Sn Au Au Sn Sn Au Au Sn Sn Au Au Sn Sn Au Au Sn O Ti O O Ti Ti Ti O O Ti O Ti O O Ti Ti Ti O O Ti O Ti O O Ti Ti Ti O O Ti O Ti O O Ti Ti Ti O O Ti O Ti O O Ti Ti Ti O O Ti O Ti O O Ti Ti Ti O O Ti O Ti O O Ti Ti Ti O O Ti O Ti O O Ti Ti Ti O O Ti", "substrate_atoms": 48, "positions_from_the_learned_potential_A": [[0.02, 1.4, 7.04], [2.18, 16.75, 8.19], [2.19, 2.8, 8.19], [0.02, 4.19, 9.3], [2.17, 1.4, 10.68], [0.0, 0.0, 11.84], [0.0, 2.79, 11.84], [2.17, 4.19, 13.09], [0.0, 1.4, 14.34], [2.16, 0.0, 15.51], [2.18, 2.84, 15.49], [4.32, 4.2, 16.77], [1.69, 1.58, 17.9], [3.82, 0.19, 18.84], [1.86, 3.73, 19.78], [0.38, 1.78, 20.88], [0.02, 6.98, 7.04], [2.18, 5.58, 8.19], [2.19, 8.39, 8.19], [0.02, 9.77, 9.3], [2.17, 6.98, 10.68], [0.0, 5.59, 11.84], [0.0, 8.38, 11.84], [2.17, 9.77, 13.09], [0.0, 6.98, 14.34], [2.14, 5.64, 15.57], [2.23, 8.39, 15.71], [0.06, 9.76, 17.03], [1.64, 6.93, 18.16], [3.86, 5.41, 19.13], [3.25, 7.78, 20.3], [2.53, 10.21, 20.7], [0.02, 12.57, 7.04], [2.18, 11.16, 8.19], [2.19, 13.97, 8.19], [0.02, 15.36, 9.3], [2.17, 12.57, 10.68], [0.0, 11.17, 11.84], [0.0, 13.96, 11.84], [2.17, 15.36, 13.09], [0.0, 12.57, 14.34], [2.19, 11.14, 15.62], [2.14, 13.94, 15.56], [4.31, 15.34, 16.68], [2.46, 12.57, 18.09], [0.34, 11.24, 19.38], [0.3, 14.07, 19.22], [1.78, 16.04, 20.35], [2.9, 11.27, 33.28], [2.9, 13.0, 32.76], [0.74, 13.19, 32.85], [2.91, 15.06, 32.59], [0.74, 15.14, 32.22], [2.9, 0.08, 31.72], [0.74, 1.95, 31.63], [2.9, 2.08, 31.42], [2.91, 12.42, 30.91], [0.74, 12.46, 30.92], [0.74, 14.43, 30.4], [0.74, 16.4, 29.91], [2.91, 16.4, 29.79], [0.74, 1.63, 29.47], [2.91, 1.69, 29.32], [2.9, 11.94, 28.88], [0.74, 13.82, 28.49], [2.91, 13.9, 28.35], [0.74, 15.86, 27.93], [2.91, 15.87, 27.81], [2.91, 1.09, 27.39], [0.74, 11.43, 26.96], [2.91, 11.47, 26.9], [0.74, 13.41, 26.43], [2.9, 13.49, 26.31], [0.74, 15.38, 25.9], [2.91, 0.51, 25.47], [0.74, 0.58, 25.37], [0.73, 10.89, 24.97], [2.9, 10.9, 24.91], [2.9, 12.88, 24.43], [2.9, 14.89, 23.93], [0.74, 14.95, 23.84], [2.92, 0.1, 23.42], [0.78, 0.28, 23.25], [2.88, 2.11, 23.02], [2.94, 12.24, 22.56], [0.74, 12.34, 22.55], [2.97, 14.15, 22.03], [0.68, 14.14, 22.04], [0.73, 2.89, 33.28], [0.74, 4.62, 32.76], [2.9, 4.81, 32.85], [0.74, 6.69, 32.59], [2.9, 6.76, 32.22], [0.74, 8.45, 31.72], [2.9, 10.33, 31.63], [0.74, 10.46, 31.42], [0.74, 4.04, 30.91], [2.91, 4.08, 30.92], [2.9, 6.05, 30.4], [2.91, 8.02, 29.91], [0.74, 8.02, 29.79], [2.91, 10.01, 29.47], [0.74, 10.07, 29.32], [0.73, 3.56, 28.88], [2.91, 5.44, 28.49], [0.74, 5.53, 28.35], [2.91, 7.48, 27.93], [0.74, 7.49, 27.81], [0.74, 9.47, 27.39], [2.91, 3.06, 26.96], [0.74, 3.1, 26.89], [2.91, 5.03, 26.42], [0.74, 5.12, 26.3], [2.9, 7.0, 25.87], [0.74, 8.87, 25.46], [2.9, 8.94, 25.34], [2.91, 2.53, 24.97], [0.74, 2.55, 24.91], [0.74, 4.53, 24.41], [0.74, 6.53, 23.9], [2.9, 6.6, 23.76], [0.71, 8.48, 23.39], [2.88, 8.7, 23.19], [0.72, 10.46, 22.99], [0.75, 3.94, 22.52], [2.91, 4.01, 22.58], [0.79, 5.88, 22.01], [2.82, 5.78, 21.93]], "relaxed_positions_A": [[0.02, 1.4, 7.04], [2.18, 16.75, 8.19], [2.19, 2.8, 8.19], [0.02, 4.19, 9.3], [2.17, 1.4, 10.68], [0.0, 0.0, 11.84], [0.0, 2.79, 11.84], [2.17, 4.19, 13.09], [0.0, 1.4, 14.34], [2.16, -0.0, 15.54], [2.18, 2.82, 15.47], [4.3, 4.16, 16.8], [1.8, 1.6, 17.93], [3.92, 0.16, 18.82], [1.83, 3.81, 19.78], [0.38, 1.81, 20.85], [0.02, 6.98, 7.04], [2.18, 5.58, 8.19], [2.19, 8.39, 8.19], [0.02, 9.77, 9.3], [2.17, 6.98, 10.68], [0.0, 5.59, 11.84], [0.0, 8.38, 11.84], [2.17, 9.77, 13.09], [0.0, 6.98, 14.34], [2.11, 5.62, 15.63], [2.21, 8.39, 15.62], [0.06, 9.73, 17.06], [1.63, 6.99, 18.12], [3.86, 5.46, 19.13], [3.19, 7.78, 20.29], [2.55, 10.23, 20.72], [0.02, 12.57, 7.04], [2.18, 11.16, 8.19], [2.19, 13.97, 8.19], [0.02, 15.36, 9.3], [2.17, 12.57, 10.68], [0.0, 11.17, 11.84], [0.0, 13.96, 11.84], [2.17, 15.36, 13.09], [0.0, 12.57, 14.34], [2.24, 11.13, 15.7], [2.14, 13.92, 15.57], [4.32, 15.32, 16.66], [2.5, 12.58, 18.15], [0.36, 11.26, 19.38], [0.33, 14.1, 19.25], [1.86, 16.08, 20.37], [2.89, 11.23, 33.32], [2.9, 12.96, 32.8], [0.73, 13.15, 32.9], [2.9, 15.03, 32.64], [0.73, 15.1, 32.26], [2.9, 0.04, 31.76], [0.73, 1.91, 31.68], [2.9, 2.04, 31.46], [2.9, 12.38, 30.96], [0.74, 12.42, 30.97], [0.73, 14.39, 30.45], [0.73, 16.36, 29.95], [2.9, 16.36, 29.84], [0.73, 1.59, 29.52], [2.9, 1.65, 29.37], [2.89, 11.9, 28.93], [0.74, 13.78, 28.53], [2.9, 13.86, 28.4], [0.74, 15.82, 27.97], [2.9, 15.83, 27.86], [2.9, 1.05, 27.44], [0.73, 11.41, 27.02], [2.9, 11.47, 26.92], [0.73, 13.38, 26.48], [2.9, 13.5, 26.32], [0.73, 15.36, 25.9], [2.91, 0.48, 25.54], [0.74, 0.56, 25.35], [0.73, 10.86, 25.01], [2.89, 10.88, 24.91], [2.89, 12.88, 24.44], [2.9, 14.87, 23.96], [0.73, 14.97, 23.87], [2.92, 0.09, 23.48], [0.77, 0.29, 23.2], [2.89, 2.11, 23.04], [2.92, 12.27, 22.58], [0.72, 12.36, 22.55], [2.96, 14.19, 22.05], [0.7, 14.18, 22.05], [0.73, 2.85, 33.32], [0.73, 4.58, 32.8], [2.9, 4.77, 32.9], [0.73, 6.65, 32.64], [2.9, 6.72, 32.26], [0.73, 8.42, 31.76], [2.9, 10.29, 31.68], [0.73, 10.42, 31.46], [0.73, 4.0, 30.96], [2.9, 4.04, 30.97], [2.9, 6.01, 30.45], [2.9, 7.98, 29.95], [0.73, 7.98, 29.84], [2.9, 9.97, 29.52], [0.74, 10.03, 29.37], [0.73, 3.53, 28.93], [2.9, 5.41, 28.53], [0.74, 5.49, 28.4], [2.9, 7.44, 27.97], [0.74, 7.45, 27.86], [0.73, 9.43, 27.44], [2.91, 3.03, 27.01], [0.74, 3.1, 26.92], [2.9, 5.01, 26.48], [0.74, 5.13, 26.3], [2.89, 6.98, 25.87], [0.73, 8.84, 25.52], [2.89, 8.92, 25.34], [2.91, 2.49, 25.0], [0.74, 2.53, 24.91], [0.74, 4.53, 24.42], [0.74, 6.51, 23.93], [2.9, 6.6, 23.8], [0.72, 8.48, 23.43], [2.89, 8.71, 23.17], [0.72, 10.48, 23.04], [0.76, 3.95, 22.53], [2.93, 4.01, 22.6], [0.8, 5.88, 22.04], [2.84, 5.8, 21.95]], "largest_force_eV_per_A": 0.026}, "notes_on_the_results": {"warnings": ["The joined cell has rearranged, moving an atom of Sn in AuSn by 3.0 Å, and another search could end elsewhere.", "Alone, the slab of AuSn has rearranged, moving an atom of Sn by 2.6 Å. Its bare levels are that slab's, and the work is measured against it."]}, "run_times": ["structure search with the learned potential PET-MAD and D3 (128 atoms): 317 s on 16 vCPUs (AMD EPYC).", "r²SCAN+rVV10 relaxation of a slab in our DFT code, 7 runs (48 to 128 atoms): 101 to 540 s each on 16 vCPUs (AMD EPYC).", "r²SCAN+rVV10 single point of a slab in our DFT code, 7 runs (48 to 128 atoms): 54 to 325 s each on 16 vCPUs (AMD EPYC)."]}